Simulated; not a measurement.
{"material": "ZrNi₂Ga on diamond(110)", "family": "contacts to diamond", "design": {"semiconductor": "diamond", "face": "(110)", "contact": "ZrNi2Ga", "termination": null}, "name": "ZrNi₂Ga on diamond(110)", "semiconductor": "diamond", "semiconductor_face": "(110)", "contact": "ZrNi2Ga", "contact_structure": "relaxed from COD 1522464", "contact_space_group": "Fm-3m", "spin": "none, so any magnetic order is left out", "terminating_element": null, "segregated_element": null, "method": "Periodic cells of alternating semiconductor and contact, each with two interfaces and its own orientation of the contact, which takes the strain. The learned potential PET-MAD chose each cell's endings and arrangement. Our DFT code then relaxed all but the semiconductor's middle in r²SCAN (PAW, 480 eV). A barrier joins r²SCAN's Fermi level to the bulk's HSE06 band edges through the electrostatic potential in that middle, with spin–orbit coupling in the valence edge. It and the interface energy are means of the cell's two interfaces. The interface energy is against the bulk semiconductor and the strained contact, whose strain energy is the learned potential's, at the chemical potentials given, which are in the middle of any range that is left free, and against the pure element for any added atoms. That with no reservoir has each cell at the potentials that favour it least, of those that the two crystals allow. A relaxation has settled once its forces are under 0.12 eV/Å and the next step promises under 0.03 eV, or once they are under 0.35 eV/Å and two steps have gained under 0.03 eV.", "check_against_measurements": {"summary": "This method failed its comparison with measurements on such contacts. Against published hole barriers of 38 contacts on bare or terminated diamond, it was 0.62 eV off (root mean square), and 0.31 eV too high on average. The difference between two contacts or terminations was 0.66 eV off, which ties with the 0.67 eV of predicting none. Compounds and interface energies are unchecked. That comparison came before terminated faces were made to keep their order, and a rerun of most of those cases was no better. The calculated gap is 5.30 eV, against a measured 5.47 (as quoted by Baumann and Nemanich, Journal of Applied Physics 83, 2072, 1998). So these values are this method's, and aren't known to be a real contact's.", "properties": {}}, "notes": ["with one cell, the barrier is that of the arrangement found, and another search could give a different one", "every interface is clean and at 0 K; the search lets the outer 3 to 4 Å of each crystal mix, which for a reactive metal can take up most or all of the contact, as that may be only 11 Å thick", "the search is short and can miss the lowest arrangement, and the barriers have no image lowering or band bending", "the k-mesh is shifted to leave out the zone's centre, so states at a band's very edge aren't sampled; a negative barrier means that the Fermi level lies in the band, and its size is rough", "VASP supplied the band edges' small steps from the k-mesh to the true extrema, and the spin–orbit shift"], "electron_barrier_eV": 4.11, "hole_barrier_eV": 1.19, "hse06_band_gap_eV": 5.3, "interface_energy_J_per_m2": 3.6, "interface_energy_with_no_reservoir_J_per_m2": 3.6, "values_are": "means over the cells", "cells_without_a_result": 0, "barrier_standard_error_eV": 0.14, "barrier_standard_error_is": "from the 0.14 eV by which such a contact's cells usually scatter", "chemical_potentials_against_the_elements_eV": {"C": 0.0, "Zr": -0.72, "Ni": -0.36, "Ga": -0.72}, "cells": [{"contact_face": "(110)", "contact_strains_percent": [1.7, 1.7], "area_angstrom2": 26.9, "formula": "C72Ga7Ni14Zr7", "electron_barrier_eV": 4.11, "hole_barrier_eV": 1.19, "interface_energy_J_per_m2": 3.6, "k_mesh": [6, 4, 1], "largest_force_eV_per_angstrom": 0.239, "relaxation_settled": true, "thickest_mixed_layer_angstrom": 0.0, "contact_atoms": 28, "contact_atoms_over_3.6_angstrom_from_the_semiconductors": 20, "structure_from_the_learned_potential": {"lattice_angstrom": [[2.518, 3.561, 0.0], [-5.035, 3.561, 0.0], [-1.271, 1.782, 30.165]], "species": ["Zr", "Ni", "Ga", "Ni", "Ga", "Ni", "Zr", "Ni", "C", "C", "C", "C", "C", "C", "C", "C", "C", "C", "C", "C", "C", "C", "C", "C", "C", "C", "C", "C", "C", "C", "C", "C", "C", "C", "C", "C", "C", "C", "C", "C", "C", "C", "C", "C", "C", "C", "C", "C", "C", "C", "C", "C", "C", "C", "C", "C", "C", "C", "C", "C", "C", "C", "C", "C", "C", "C", "C", "C", "C", "C", "C", "C", "C", "C", "C", "C", "C", "C", "C", "C", "Ni", "Zr", "Ni", "Ga", "Ni", "Ga", "Ni", "Zr", "Ni", "Zr", "Ga", "Ni", "Ni", "Zr", "Ga", "Ni", "Ni", "Zr", "Ga", "Ni"], "cartesian_positions_angstrom": [[-0.316, 3.283, -10.844], [-2.863, 2.456, -11.042], [-2.791, 5.087, -10.847], [-0.251, 0.453, -10.868], [-1.428, 1.373, -8.916], [1.144, 2.533, -8.713], [-3.796, 3.316, -8.714], [-1.102, 3.821, -8.287], [-1.253, 5.352, -6.924], [1.249, 1.799, -6.912], [-1.259, 1.827, -6.902], [-2.534, 6.174, -6.908], [-0.008, 2.635, -6.878], [-2.496, 2.677, -6.878], [0.001, 3.588, -5.671], [-3.787, 4.429, -5.683], [1.257, 4.444, -5.682], [-2.526, 7.123, -5.684], [-1.253, 4.454, -5.665], [-2.517, 3.58, -5.655], [0.002, 2.672, -4.403], [-2.521, 6.233, -4.405], [-1.254, 5.348, -4.404], [1.255, 1.784, -4.412], [-1.257, 1.782, -4.403], [-2.513, 2.676, -4.4], [-2.518, 3.561, -3.147], [-1.259, 4.451, -3.147], [-2.518, 7.121, -3.147], [-3.777, 4.451, -3.147], [0.0, 3.561, -3.147], [-1.259, 0.89, -3.147], [-1.259, 5.341, -1.888], [-2.518, 2.67, -1.888], [-3.777, 5.341, -1.888], [-2.518, 6.231, -1.888], [-1.259, 1.78, -1.888], [0.0, 2.67, -1.888], [-2.518, 3.561, -0.629], [-1.259, 4.451, -0.629], [-2.518, 7.121, -0.629], [-3.777, 4.451, -0.629], [0.0, 3.561, -0.629], [1.259, 4.451, -0.629], [-1.259, 5.341, 0.629], [-2.518, 2.67, 0.629], [-3.777, 5.341, 0.629], [-2.518, 6.231, 0.629], [-1.259, 1.78, 0.629], [0.0, 2.67, 0.629], [-2.518, 3.561, 1.888], [-1.259, 4.451, 1.888], [-2.518, 7.121, 1.888], [-3.777, 4.451, 1.888], [0.0, 3.561, 1.888], [1.259, 4.451, 1.888], [-1.259, 5.341, 3.147], [-2.518, 2.67, 3.147], [-3.777, 5.341, 3.147], [-2.518, 6.231, 3.147], [-1.259, 1.78, 3.147], [0.0, 2.67, 3.147], [-3.771, 4.455, 4.401], [0.0, 0.006, 4.405], [-2.509, 3.565, 4.4], [-0.002, 3.562, 4.417], [1.254, 4.449, 4.413], [-1.255, 4.449, 4.404], [1.259, 1.799, 5.663], [-1.249, 5.361, 5.673], [-2.51, 6.228, 5.668], [-0.007, 2.647, 5.687], [-1.262, 1.782, 5.686], [-2.514, 2.66, 5.679], [-3.757, 4.456, 6.881], [-1.264, 4.414, 6.883], [1.24, 4.39, 6.908], [-2.516, 3.61, 6.897], [-0.013, 3.576, 6.918], [-5.03, 3.57, 6.926], [-2.357, 5.6, 8.288], [-0.023, 1.541, 8.715], [-0.111, 4.308, 8.723], [-2.692, 3.152, 8.916], [-1.52, 2.228, 10.863], [0.975, 3.307, 10.858], [-4.129, 4.236, 11.043], [-1.584, 5.065, 10.842], [-2.801, 6.105, 12.937], [-0.267, 1.592, 13.091], [-2.805, 3.273, 12.924], [-0.193, 4.269, 12.955], [-1.87, 2.33, 15.082], [-1.68, 4.938, 15.088], [0.968, 3.329, 15.083], [-4.091, 3.879, 15.084], [-2.808, 6.11, 17.23], [-0.267, 1.596, 17.075], [-2.809, 3.272, 17.243], [-0.186, 4.267, 17.224]]}, "structure_relaxed_in_r2scan": {"lattice_angstrom": [[2.518, 3.561, 0.0], [-5.035, 3.561, 0.0], [-1.356, 1.72, 30.058]], "species": ["Zr", "Ni", "Ga", "Ni", "Ga", "Ni", "Zr", "Ni", "C", "C", "C", "C", "C", "C", "C", "C", "C", "C", "C", "C", "C", "C", "C", "C", "C", "C", "C", "C", "C", "C", "C", "C", "C", "C", "C", "C", "C", "C", "C", "C", "C", "C", "C", "C", "C", "C", "C", "C", "C", "C", "C", "C", "C", "C", "C", "C", "C", "C", "C", "C", "C", "C", "C", "C", "C", "C", "C", "C", "C", "C", "C", "C", "C", "C", "C", "C", "C", "C", "C", "C", "Ni", "Zr", "Ni", "Ga", "Ni", "Ga", "Ni", "Zr", "Ni", "Zr", "Ga", "Ni", "Ni", "Zr", "Ga", "Ni", "Ni", "Zr", "Ga", "Ni"], "cartesian_positions_angstrom": [[-0.119, 3.3, -10.837], [-2.622, 2.503, -10.831], [-2.594, 5.122, -10.723], [-0.123, 0.524, -10.846], [-1.389, 1.436, -8.906], [1.092, 2.625, -8.633], [-3.828, 3.366, -8.666], [-1.25, 3.909, -8.398], [-1.25, 5.341, -6.949], [1.249, 1.782, -6.882], [-1.249, 1.829, -6.884], [-2.546, 6.17, -6.874], [0.013, 2.612, -6.847], [-2.48, 2.667, -6.876], [0.008, 3.584, -5.681], [-3.784, 4.408, -5.669], [1.26, 4.44, -5.679], [-2.53, 7.113, -5.67], [-1.25, 4.455, -5.665], [-2.512, 3.569, -5.658], [0.003, 2.669, -4.409], [-2.524, 6.221, -4.403], [-1.26, 5.347, -4.407], [1.254, 1.776, -4.411], [-1.253, 1.782, -4.411], [-2.515, 2.669, -4.4], [-2.518, 3.561, -3.147], [-1.259, 4.451, -3.147], [-2.518, 7.121, -3.147], [-3.777, 4.451, -3.147], [0.0, 3.561, -3.147], [-1.259, 0.89, -3.147], [-1.259, 5.341, -1.888], [-2.518, 2.67, -1.888], [-3.777, 5.341, -1.888], [-2.518, 6.231, -1.888], [-1.259, 1.78, -1.888], [0.0, 2.67, -1.888], [-2.518, 3.561, -0.629], [-1.259, 4.451, -0.629], [-2.518, 7.121, -0.629], [-3.777, 4.451, -0.629], [0.0, 3.561, -0.629], [1.259, 4.451, -0.629], [-1.259, 5.341, 0.629], [-2.518, 2.67, 0.629], [-3.777, 5.341, 0.629], [-2.518, 6.231, 0.629], [-1.259, 1.78, 0.629], [0.0, 2.67, 0.629], [-2.518, 3.561, 1.888], [-1.259, 4.451, 1.888], [-2.518, 7.121, 1.888], [-3.777, 4.451, 1.888], [0.0, 3.561, 1.888], [1.259, 4.451, 1.888], [-1.259, 5.341, 3.147], [-2.518, 2.67, 3.147], [-3.777, 5.341, 3.147], [-2.518, 6.231, 3.147], [-1.259, 1.78, 3.147], [0.0, 2.67, 3.147], [-3.776, 4.452, 4.401], [-0.001, 0.006, 4.408], [-2.518, 3.562, 4.405], [-0.008, 3.558, 4.413], [1.252, 4.444, 4.404], [-1.262, 4.449, 4.407], [1.265, 1.795, 5.655], [-1.246, 5.367, 5.676], [-2.505, 6.238, 5.667], [-0.005, 2.637, 5.677], [-1.266, 1.779, 5.672], [-2.513, 2.665, 5.677], [-3.732, 4.454, 6.874], [-1.251, 4.403, 6.851], [1.234, 4.397, 6.878], [-2.505, 3.609, 6.887], [-0.012, 3.577, 6.888], [-5.02, 3.57, 6.944], [-2.483, 5.673, 8.369], [-0.047, 1.578, 8.676], [-0.148, 4.4, 8.652], [-2.663, 3.215, 8.914], [-1.411, 2.287, 10.844], [1.137, 3.331, 10.76], [-3.921, 4.292, 10.871], [-1.42, 5.071, 10.831], [-2.66, 6.116, 12.898], [-0.097, 1.602, 12.978], [-2.661, 3.308, 12.889], [-0.031, 4.271, 12.933], [-1.659, 2.345, 15.029], [-1.519, 4.973, 15.054], [1.113, 3.334, 15.03], [-3.947, 3.932, 15.034], [-2.68, 6.183, 17.179], [-0.096, 1.627, 17.096], [-2.692, 3.29, 17.178], [0.019, 4.274, 17.148]]}}], "run_times": ["structure search with the learned potential PET-MAD (100 atoms): 564 s on 16 vCPUs (AMD EPYC).", "r²SCAN relaxation in our DFT code (100 atoms): 149 s on 16 vCPUs (AMD EPYC).", "r²SCAN single point in our DFT code (100 atoms): 138 s on 16 vCPUs (AMD EPYC)."]}